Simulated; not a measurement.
{"formula": "ZnAs2", "space_group": "P2_1/c", "property": "the band gap as a Kohn–Sham gap plus an explicit derivative discontinuity", "method": {"name": "the GLLB-SC potential, starting from the crystal as relaxed in r²SCAN", "program": "GPAW 26.7.0", "run_in": "GLLB-SC", "in_general": "Kuisma and colleagues' potential (2010) models exact exchange, and jumps when an electron is added. It runs self-consistently on the ground state's structure, in any antiferromagnetic order, without spin–orbit coupling. Against measured gaps (Tran and Blaha's list, 2017), at measured cells, ours err by 0.35 eV without bias for 29 common s–p semiconductors. They average 0.8 eV too high for 19 wide-gap insulators, and 0.9 too low for four copper(I) compounds. GPAW gives the levels and the discontinuity, and our own scripts find the band edges. Any check in JDFTx uses pseudopotentials from an atomic solver of our own, since it can't read GPAW's files."}, "values": {"band_gap_in_GLLB-SC_in_eV": 0.63, "excess_of_the_least_direct_gap_over_the_band_gap_in_GLLB-SC_in_eV": 0}, "structure": {"cell": {"a": 9.274, "b": 7.69, "c": 8.015, "beta": 102.48}, "sites": [["Zn", "4e", 0.0817, 0.2493, 0.3946], ["Zn", "4e", 0.3888, 0.6002, 0.2232], ["As", "4e", 0.067, 0.7442, 0.8924], ["As", "4e", 0.2377, 0.5127, 0.4329], ["As", "4e", 0.2434, 0.5082, 0.9364], ["As", "4e", 0.3852, 0.5759, 0.7194]], "relaxed_in": "r²SCAN", "starting_structure": "a measured one from the Crystallography Open Database"}, "notes_on_the_results": {"notes": ["Band gap in GLLB-SC, by GPAW, on the structure that r²SCAN gave: 0.63 eV, direct, at Γ.", "The Kohn–Sham levels lie 0.44 eV apart, and the derivative discontinuity raises the empty ones by 0.19 eV.", "Band gap in r²SCAN itself, by our DFT code in the ground state: 0.52 eV, direct, at Γ."]}, "run_times": {"this_calculation": ["GPAW, GLLB-SC ground state and band-edge search (24 atoms, 36 k-points): 21 min on 16 vCPUs (AMD EPYC)."]}}